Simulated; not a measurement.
{"conductor": "Al3Ti (D022)", "grain_boundary": "asymmetric 73° boundary (-1 0 4)/(2 0 1)", "series": ["Asymmetric high-angle grain boundaries in Al3Ti (D022)"], "method_of_the_energies": "Plane-wave PAW DFT in our DFT code, at 0 K, without vibrations or spin–orbit coupling. The periodic cell has 272 atoms, and two boundaries about 16 Å apart, which an inversion makes alike. r²SCAN relaxed its atoms (to 0.015 eV/Å, on a coarser mesh, and without the program's test for saddles) and its third vector. The energies are single points on a mesh of 16 k-points in the whole zone, in a single layer along the normal, with a Gaussian smearing of 0.15 eV extrapolated to none, and with the search for lower electronic states on. Those in PBEsol and RPBE are on r²SCAN's structures, scaled evenly to each method's own bulk volume. The plane waves fade out smoothly around 450 eV in r²SCAN, 450 eV in PBEsol and 450 eV in RPBE. The boundary's energy is the excess over the perfect crystal, on the same k-points in the plane, so that much of their error cancels.", "method_of_the_resistance": "Landauer transmission at zero bias between two semi-infinite perfect crystals, from plane-wave PAW DFT in our DFT code, in r²SCAN, PBEsol and LAK (the meta-GGA of Lebeda, Aschebrock and Kümmel), all on one structure. The junction's potential comes from a slab of 398 atoms, with about 15 Å or more of each crystal, k-points that span 38 Å or more, a Gaussian smearing of 0.1 eV and no search for lower electronic states. Each crystal's potential comes from a bulk run of its own. The plane waves fade out smoothly around 360 eV in r²SCAN, 330 eV in PBEsol and 570 eV in LAK. The conductance per area, G, is averaged over the electrons' energies at 300 K, with the atoms at rest, and is summed over 38 inequivalent k-points in r²SCAN, on a fixed mesh of 12×6. With G₁ and G₂ the perfect crystals' ballistic conductances, the specific resistance is 1/G − (1/G₁ + 1/G₂)/2, a formula that takes the arriving electrons' directions to be randomised. 1 fΩ m² is 10⁻¹⁵ Ω m². The junction is one boundary of the periodic cell, cut midway to the next on each side, and not relaxed again. The program's second, refined self-consistent run was left out.", "structure_found_by": "Learned potentials only proposed the structures. 4 independent searches, and one more from their best, made 14,293 trials on the learned NEP89 and PET-MAD-XS, many with annealing, that varied the grains' slide and the boundary's number of atoms, and exchanged unlike atoms, at the crystal's own composition. The learned PET-MAD ranked the best, and another learned potential annealed the lowest again. r²SCAN relaxed 17 candidates, and this is the lowest that ended soundly, as the relaxation's mesh ranked them. No larger repeat was tried, and the search kept the boundary to a layer about 10 Å thick.", "tests": "These tests began from our usual meshes, which have a single layer of k-points along the normal. We tested one randomly drawn high-angle boundary in each of nine conductors, in r²SCAN. Grains about 1.7 times as thick changed the energy by at most 3%. Outside MoSi2, they changed the resistance by 4% in Cu and by under 2% in the rest. In six, 18 Å of each crystal in place of 11, and a finer sum over k-points, each changed the resistance by under 1%. MoSi2's changed by 7% with a longer slab and by 2% with a finer sum. Searches twice as long, from other seeds, changed the energy by at most 1.9% for eight boundaries in elemental metals and eight in compounds, but two of their resistances by 5 and 9%. For one boundary each in CoAl, RhAl, IrAl, NiSi and NiSi2, 22 Å of each crystal in place of 15 changed the resistance by at most 0.4%, though a crystal's potential had strayed by up to 0.5 eV. On 15 ordered grain boundaries in 11 conductors, 25 Å of each crystal in the slab changed the resistance by at most 0.5%. As a second code, SIESTA with TBtrans repeated 21 of our smaller general boundaries and faults in PBEsol, on the same structures and by the same formula. Of those, 9 had guests, and all were drawn at random. Our DFT code's whole resistance differed from SIESTA's by a median 0.9%, and by at most 19%.", "lab_check": "We found no usable measurement of the resistance of a boundary or fault in such a compound. On elemental metals' clean boundaries this method missed its lab check, as in earlier studies, since real polycrystals resisted up to several times as much. These energies haven't been compared with measurements.", "geometry": {"chosen": "At random, from the boundaries with unlike planes on the two sides that fit a small periodic cell, are turned by over 15° and lie over 10° from a symmetric one. Those angles are the ordered crystal's, and not its underlying fcc lattice's. Boundaries whose cell can't have both a centre of inversion and the crystal's composition were passed over. It stands for a general boundary, but isn't a draw from a real film's.", "lower grain": {"plane": "(-1 0 4)", "along_x": "[0 -1 0]"}, "upper grain": {"plane": "(2 0 1)", "along_x": "[0 -1 0]"}, "disorientation_deg": 73, "that_smallest_equivalent_rotation's_axis_from_the_boundary's_normal_deg": 90, "largest_strain_of_either_grain_in_the_plane_percent": 0.04, "r²SCAN_lattice_constants_A": [3.825, 3.825, 8.561]}, "energy_J_m2": {"r²SCAN": 1.15, "PBEsol": 1.13, "RPBE": 1.01}, "resistance": {"r²SCAN": {"specific_resistance_fOhm_m2": 2.13, "conductance_per_fOhm_m2": 0.2496, "perfect_crystal's_ballistic_conductance_per_fOhm_m2": {"lower grain": 0.515, "upper grain": 0.551}, "percent_of_channels_reflected": {"lower grain": 51.6, "upper grain": 54.7}, "percent_that_must_reflect_for_want_of_a_channel_at_the_same_wavevector_of_this_cell": {"lower grain": 6.0, "upper grain": 12.0}, "change_in_the_resistance_on_every_other_k_point_percent": 0.5}, "PBEsol": {"specific_resistance_fOhm_m2": 2.11, "conductance_per_fOhm_m2": 0.2504, "perfect_crystal's_ballistic_conductance_per_fOhm_m2": {"lower grain": 0.512, "upper grain": 0.55}, "percent_of_channels_reflected": {"lower grain": 51.1, "upper grain": 54.5}, "percent_that_must_reflect_for_want_of_a_channel_at_the_same_wavevector_of_this_cell": {"lower grain": 6.0, "upper grain": 12.0}, "change_in_the_resistance_on_every_other_k_point_percent": 1.4}, "LAK": {"specific_resistance_fOhm_m2": 2.14, "conductance_per_fOhm_m2": 0.2494, "perfect_crystal's_ballistic_conductance_per_fOhm_m2": {"lower grain": 0.519, "upper grain": 0.552}, "percent_of_channels_reflected": {"lower grain": 51.9, "upper grain": 54.8}, "percent_that_must_reflect_for_want_of_a_channel_at_the_same_wavevector_of_this_cell": {"lower grain": 5.0, "upper grain": 11.0}, "change_in_the_resistance_on_every_other_k_point_percent": 0.4}}, "its_range_across_methods_as_percent_of_their_mean": 1.4, "resistivity_that_one_such_boundary_across_a_line_every_10_nm_would_add_uOhm_cm": {"r²SCAN": 21.3, "PBEsol": 21.1, "LAK": 21.4}, "resistance_over_that_of_a_wall_that_scatters_every_electron_at_random": {"r²SCAN": 1.1, "PBEsol": 1.1, "LAK": 1.1}, "copper_by_the_same_methods": {"of": "the mean of six asymmetric high-angle grain boundaries", "specific_resistance_fOhm_m2": {"r²SCAN": 0.185, "PBEsol": 0.184, "LAK": 0.19}, "this_one's_over_that": {"r²SCAN": 12, "PBEsol": 11, "LAK": 11}}, "another_form_of_this_boundary": {"about": "In r²SCAN, the highest form on which one of the searches ended, as the relaxation's mesh ranked them.", "energy_J_m2": 1.16, "specific_resistance_fOhm_m2": 2.24}, "the_boundary": {"about": "In r²SCAN, against the perfect crystal with as many atoms. An atom is disturbed if its dozen or so nearest neighbours lie, as a root mean square, over 0.27 Å from their places on either side, where one of the wrong element counts as missing.", "repeat's_area_A2": 134.2, "excess_volume_A3_per_A2": 0.23, "disturbed_atoms_per_nm2": 30.6, "thickness_of_their_layer_A": 5.9, "change_in_pairs_within_3.35_A_per_nm2": {"Al–Al": -6.7, "Al–Ti": -8.9, "Ti–Ti": 0.7}, "shortest_distances_A": {"Al–Al": {"here": 2.5, "in_the_bulk": 2.7}, "Al–Ti": {"here": 2.62, "in_the_bulk": 2.7}, "Ti–Ti": {"here": 3.35, "in_the_bulk": 3.82}}, "roomiest_hole's_distance_to_its_atoms_A": {"here": 2.41, "in_the_bulk": 1.92}}, "structure": {"repeat_in_the_plane_A": [[7.6493, 0.0, 0.0], [0.0, 17.5381, 0.0]], "lower_crystal": {"fills_the_heights_below_A": -0.467, "vectors_A": [[-3.8246, 0.0, 0.0], [0.0, -17.5381, 0.0], [1.9123, 7.0996, 0.9335]], "atoms_A": [["Ti", 1.912, 6.678, -3.734], ["Al", 1.912, 8.769, 0.0], ["Al", 0.0, 7.723, -1.867], ["Al", 1.912, 9.393, -2.801]]}, "atoms_between_A": [["Al", 0.0, 13.14, -0.077], ["Al", 3.824, 13.14, -0.078], ["Al", 1.912, 8.769, -0.004], ["Ti", 1.912, 0.001, -0.001], ["Ti", 5.737, -0.001, 0.001], ["Al", 5.737, 8.769, 0.004], ["Al", 0.0, 4.398, 0.077], ["Al", 3.825, 4.398, 0.078], ["Al", 1.912, 11.467, 0.865], ["Al", 5.737, 11.469, 0.868], ["Al", 0.001, 15.862, 0.881], ["Al", 3.824, 15.862, 0.881], ["Al", 5.737, 2.733, 0.975], ["Al", 1.912, 2.733, 0.977], ["Ti", 0.001, 7.101, 0.994], ["Ti", 3.823, 7.101, 0.995], ["Ti", 5.736, 14.2, 1.781], ["Ti", 1.912, 14.202, 1.787], ["Al", -0.002, 1.053, 1.868], ["Al", 3.826, 1.053, 1.868], ["Al", 0.0, 9.783, 1.879], ["Al", 3.826, 9.784, 1.879], ["Al", 5.736, 5.45, 1.966], ["Al", 1.912, 5.449, 1.966], ["Al", 0.007, 12.494, 2.653], ["Al", 3.817, 12.494, 2.653], ["Al", 1.912, 16.922, 2.75], ["Al", 5.737, 16.916, 2.753], ["Al", 1.912, 8.13, 2.862], ["Al", 5.737, 8.136, 2.867], ["Ti", 0.0, 3.78, 2.87], ["Ti", 3.824, 3.781, 2.87], ["Al", 3.814, 15.223, 3.635], ["Al", 0.01, 15.223, 3.636], ["Ti", 1.912, 10.835, 3.685], ["Ti", 5.736, 10.843, 3.72], ["Al", 5.737, 2.094, 3.725], ["Al", 1.912, 2.094, 3.725], ["Al", 3.823, 6.472, 3.896], ["Al", -0.001, 6.471, 3.896], ["Al", 5.736, 13.585, 4.456], ["Al", 1.911, 13.571, 4.552], ["Ti", 0.002, 0.394, 4.609], ["Ti", 3.822, 0.395, 4.609], ["Al", 0.024, 9.123, 4.773], ["Al", 3.799, 9.123, 4.773], ["Al", 5.736, 4.814, 4.805], ["Al", 1.911, 4.815, 4.806], ["Al", 0.062, 11.878, 5.33], ["Al", 3.76, 11.878, 5.331], ["Al", 1.912, 16.162, 5.464], ["Al", 5.736, 16.18, 5.467], ["Al", 0.0, 3.151, 5.648], ["Al", 3.823, 3.151, 5.648], ["Ti", 5.735, 7.48, 5.861], ["Ti", 1.911, 7.493, 5.869], ["Al", 5.735, 10.071, 6.352], ["Al", 5.736, 1.404, 6.411], ["Al", 1.912, 1.405, 6.411], ["Al", 1.911, 10.115, 6.511], ["Ti", 0.0, 14.518, 6.516], ["Ti", 3.821, 14.517, 6.518], ["Al", 0.002, 5.894, 6.884], ["Al", 3.821, 5.895, 6.884], ["Al", 5.736, 12.746, 6.908], ["Al", 3.822, 17.128, 7.18], ["Al", 0.002, 17.128, 7.18], ["Ti", 1.912, 4.07, 7.608], ["Ti", 5.736, 4.068, 7.61], ["Al", 0.499, 12.044, 7.857], ["Al", 3.325, 12.041, 7.858], ["Ti", 7.61, 8.86, 8.271], ["Ti", 3.867, 8.86, 8.271], ["Al", 3.824, 2.139, 8.291], ["Al", 0.001, 2.139, 8.291], ["Al", 5.737, 10.881, 8.721], ["Al", 1.911, 6.74, 8.747], ["Al", 5.736, 6.702, 8.753], ["Al", 5.737, 0.074, 8.869], ["Al", 1.912, 0.083, 8.874], ["Al", 0.018, 15.429, 9.171], ["Al", 3.806, 15.43, 9.171], ["Al", 3.822, 4.673, 9.452], ["Al", 0.002, 4.673, 9.452], ["Ti", 5.738, 13.413, 9.531], ["Ti", 1.913, 13.454, 9.67], ["Al", 5.737, 2.553, 10.099], ["Al", 1.912, 2.555, 10.101], ["Al", 3.678, 11.274, 10.219], ["Al", 0.148, 11.274, 10.218], ["Al", 1.913, 9.118, 10.334], ["Al", 5.737, 8.975, 10.451], ["Ti", -0.003, 0.47, 10.621], ["Ti", 3.828, 0.47, 10.621], ["Al", 0.017, 7.11, 10.787], ["Al", 3.808, 7.11, 10.788], ["Al", 5.737, 15.88, 11.007], ["Al", 1.912, 15.896, 11.024], ["Ti", 1.912, 5.062, 11.338], ["Ti", 5.737, 5.064, 11.34], ["Al", 7.627, 13.808, 11.482], ["Al", 3.848, 13.808, 11.482], ["Al", 5.738, 11.677, 11.862], ["Al", 3.825, 2.979, 11.902], ["Al", 0.0, 2.979, 11.902], ["Al", 1.913, 11.742, 12.03], ["Ti", 0.008, 9.602, 12.337], ["Ti", 3.816, 9.602, 12.337], ["Al", 1.912, 0.862, 12.432], ["Al", 5.737, 0.865, 12.434], ["Al", 1.912, 7.55, 12.735], ["Al", 5.737, 7.529, 12.765], ["Al", 3.832, 16.309, 12.893], ["Al", -0.008, 16.309, 12.893], ["Al", 3.822, 5.469, 13.227], ["Al", 0.002, 5.469, 13.227], ["Ti", 1.912, 14.221, 13.339], ["Ti", 5.737, 14.22, 13.351], ["Al", 1.912, 3.387, 13.753], ["Al", 5.737, 3.388, 13.753], ["Al", 3.858, 12.131, 13.804], ["Al", 7.617, 12.131, 13.804], ["Al", 5.737, 10.027, 14.213], ["Al", 1.912, 10.022, 14.224], ["Ti", 0.001, 1.288, 14.258], ["Ti", 3.824, 1.288, 14.258], ["Al", 0.001, 7.963, 14.647], ["Al", 3.824, 7.963, 14.648], ["Al", 1.913, 16.718, 14.74], ["Al", 5.737, 16.721, 14.746], ["Ti", 1.912, 5.884, 15.11], ["Ti", 5.737, 5.883, 15.111], ["Al", 0.0, 14.633, 15.212], ["Al", 3.824, 14.633, 15.212], ["Al", 0.0, 3.802, 15.597], ["Al", 3.825, 3.802, 15.597], ["Al", 1.912, 12.544, 15.653], ["Al", 5.736, 12.552, 15.669], ["Al", 5.737, 1.699, 16.095], ["Ti", 0.0, 10.466, 16.096], ["Ti", 3.825, 10.466, 16.096], ["Al", 1.912, 1.696, 16.097]], "upper_crystal": {"fills_the_heights_above_A": 16.329, "vectors_A": [[-3.8246, 0.0, 0.0], [0.0, -17.5381, 0.0], [1.9123, 4.5929, 0.9335]], "atoms_A": [["Ti", 5.737, 5.873, 15.162], ["Al", 5.737, 1.697, 16.096], ["Al", 3.825, 3.785, 15.629], ["Al", 5.737, 4.202, 17.496]]}}, "notes_on_the_results": {"doubts": ["In r²SCAN another form, within 0.01 J/m² of this one, resists 5% more."]}, "run_times": ["r²SCAN relaxation of the bulk, in our DFT code (4 atoms): 11 s on one H100.", "search for the boundary's low forms, on the learned potentials NEP89, PET-MAD-XS and PET-MAD, 5 runs: 6,466 to 6,674 s each on 32 vCPUs (AMD EPYC, Intel Xeon).", "anneals by molecular dynamics, and relaxations with a learned potential, and not DFT, 3 runs (264 to 280 atoms): 625 to 700 s each on one shared H100.", "r²SCAN relaxation of a form of the boundary, in our DFT code, 17 runs (264 to 280 atoms): 124 to 638 s each on 16 vCPUs (AMD EPYC, AMD EPYC 9755, AMD EPYC 9R45, Intel Xeon, Intel Xeon 6975P-C).", "r²SCAN single points of the grains' perfect crystals, in our DFT code, 2 runs (4 atoms): 10 to 54 s each on 16 vCPUs (AMD EPYC 9755, Intel Xeon).", "r²SCAN single point of the bicrystal, in our DFT code, 2 runs (272 atoms): 967 to 2,265 s each on 32 vCPUs (Intel Xeon).", "PBEsol relaxation of the bulk, in our DFT code (4 atoms): 91 s on 16 vCPUs (AMD EPYC).", "PBEsol single point of the bicrystal, in our DFT code (272 atoms): 25 s on one H100.", "PBEsol single points of the grains' perfect crystals, in our DFT code (4 atoms): 81 s on 16 vCPUs (Intel Xeon).", "RPBE relaxation of the bulk, in our DFT code (4 atoms): 50 s on 16 vCPUs (Intel Xeon).", "RPBE single point of the bicrystal, in our DFT code (272 atoms): 40 s on one H100.", "RPBE single points of the grains' perfect crystals, in our DFT code (4 atoms): 30 s on 16 vCPUs (AMD EPYC).", "r²SCAN transmission in our DFT code, 2 runs (398 atoms): 168 to 203 s each on one H100.", "PBEsol transmission in our DFT code (398 atoms): 157 s on one H100.", "LAK transmission in our DFT code (398 atoms): 496 s on one H100."]}